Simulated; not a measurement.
{"formula": "Bi2Se3", "space_group": "Pnma", "property": "point defect", "of": {"defect": "Pb on Bi's site", "site": ["Bi", "4c", 0.0147, 0.25, 0.171]}, "method": {"name": "HSE06 supercell at one k-point, with the atoms held where r²SCAN+rVV10 left them after a search in PBEsol, and corrected for its size", "program": "VASP 6.6.1, with our DFT code for the band gap and the permittivities, and pydefect 0.10.1 for the correction", "known_error": "Only two deep acceptors' levels were checked, which were 0.06 and 0.13 eV deeper than measured."}, "notes": ["Charges from +3 to −1 were calculated, in a supercell of 60 atoms whose images lie 11.5 Å apart. There, at one mean-value k-point, away from Γ, VASP relaxed 13 defect structures with PBEsol, and then, with r²SCAN+rVV10, the best at each charge that the defect held. A relaxation stops, often at its first step in the second functional, once it is predicted to gain under 4 meV more in the first or 8 meV in the second, and that gain is counted. One that runs out of steps may have up to 50 meV left. The size correction (after Kumagai and Oba) uses a static permittivity of 19 to 109 by axis. Of two sites it is on the one that is lowest at a charge of −1, by 0.02 eV in PBEsol. Its other charges were started only there, and on another site its levels may differ.", "Spin–orbit coupling is left out, and could move a level in the 6p shell of Pb by half an eV or more, though hardly one in its 6s shell.", "Only the nearest neighbours are listed, so longer bonds may be left out.", "The remaining notes are on the crystal's structure and ground state.", "A real form can lie above another if it is made at high pressure or temperature. DFT can also misrank two forms, as r²SCAN puts rutile above anatase, and hcp Co above bcc.", "Without spin–orbit coupling, the gap in r²SCAN+rVV10 of a compound of Pb, Bi or Po can be far wider than the real one, as it is in PbTe and Bi₂Te₃.", "With spin–orbit coupling a gap in r²SCAN+rVV10 is usually too narrow, so it needn't be nearer the real one than the gap without."], "caution": "The crystal's structure or ground state is in some doubt; see the notes after the results.", "structure": {"cell": {"a": 11.963, "b": 4.121, "c": 11.541}, "sites": [["Bi", "4c", 0.0147, 0.25, 0.171], ["Bi", "4c", 0.3449, 0.25, 0.9614], ["Se", "4c", 0.0534, 0.25, 0.633], ["Se", "4c", 0.2161, 0.25, 0.3027], ["Se", "4c", 0.3745, 0.25, 0.5531]], "relaxed_in": "r²SCAN+rVV10", "starting_structure": "a measured one from the Crystallography Open Database"}, "values": {"host_band_gap_eV": 1.53, "stable_charges": [1, -1], "transition_levels": [{"charges": "+1/-1", "above_valence_band_eV": 0.52, "below_conduction_band_eV": 1.01}]}, "ground_state": {"method": "r²SCAN+rVV10", "program": "our DFT code", "energy_above_hull_meV_per_atom": 11, "magnetic_order": "none"}, "notes_on_the_results": {"notes": ["VASP then ran HSE06 on three of the defect's structures and on the perfect cell, with the atoms held. Those are the states that were stable in r²SCAN or might become so, and the hybrid hasn't tested any other charge. The valence-band top is the perfect cell's highest level, moved by r²SCAN's step from its k-point to the true top, and the gap of 1.5 eV is HSE06's by our DFT code. These values leave out spin–orbit coupling, which narrows the ground state's gap by 0.48 eV.", "As the Fermi level rises through the gap, the defect's charge goes from +1 to −1. (+1/−1) lies 0.52 eV above the valence-band top and 1.01 eV below the conduction-band bottom. It takes more than one electron at once (negative U), and there the charge 0 lies 0.35 eV higher.", "Counting from the valence-band top, the study from r²SCAN+rVV10's energies, in the same gap, has (+1/−1) at 0.41 eV.", "At a charge of −1, it has 7 Se at 2.95 to 3.53 Å, where Bi had 7 Se at 2.80 to 3.59 Å. At a charge of +1, it has 7 Se at 2.91 to 3.29 Å, where Bi had 6 Se at 2.80 to 3.17 Å, and lies 0.4 Å off the site, and 2 Se atoms have moved 0.7 to 0.8 Å off their sites.", "The remaining notes are on the crystal's structure and ground state.", "The crystal lies 11 meV per atom above another structure of this formula, a measured one (COD 9011965) in space group R-3m.", "The ground state's band edges weren't searched for again with spin–orbit coupling, so its gap with that may be too wide."]}, "run_times": {"this_property": ["Our DFT code, r²SCAN single point (20 atoms, 20 k-points): 21 s on 4 vCPUs (AMD EPYC).", "Our DFT code, r²SCAN single point (20 atoms, 84 k-points): 16 s on 16 vCPUs (AMD EPYC).", "Our DFT code, r²SCAN single point with band energies, 4 runs (20 atoms, 20 k-points): from 13 s (bands at 22 k-points) to 20 s (bands at 55 k-points) on 16 vCPUs (AMD EPYC), summing to 68 s.", "Our DFT code, r²SCAN single point with band energies (20 atoms, 32 k-points, bands at 4 k-points): 22 s on 4 vCPUs (AMD EPYC).", "Our DFT code, HSE06 single point with band energies (20 atoms, 32 k-points, bands at 5 k-points): 4.8 min on 32 vCPUs (AMD EPYC).", "Our DFT code, r²SCAN DFPT Γ-point phonons, permittivity and Born charges with their ground state (20 atoms, 40 k-points, further k-points of its own for the field's response): 4.8 min on 16 vCPUs (AMD EPYC).", "pydefect, finite-size charge corrections, 14 runs: 2 to 4 s each on 4 vCPUs, summing to 36 s.", "Its runs, timed or not, include those on the perfect crystal, and the semilocal search for the defect's structures."]}}